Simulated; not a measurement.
{"formula": "Li3Pd4Ga2", "space_group": "P-3m1", "property": "Bader charges", "method": {"name": "r²SCAN, with Bader's analysis of the density", "program": "our DFT code", "known_error": "In our tests on over 100 crystals, our DFT code's and VASP's mean charges of an element differed by 0.01 e in the median, and by about 0.3 e at most, in perchlorates, where our DFT code's match a calculation with all the electrons."}, "notes": ["Sites are numbered by element in the order of the structure's list, and are given only where an element's atoms differ by 0.05 e or more.", "A Bader charge is not an oxidation state: in a salt it's usually smaller, and in an alloy it also counts how the atoms share the space.", "Our own script averages the atoms' charges, and gives any maximum of the density on a bond between two like atoms of a non-metal or metalloid to those atoms.", "Electrons between the atoms, as in an electride, count as an atom's unless the density has a maximum there."], "values": {"mean_charges_e": {"Li": 0.85, "Pd": -0.8, "Ga": 0.34}, "charges_of_unlike_sites_e": {"Pd1": -0.97, "Pd2": -0.64}, "mean_basin_volumes_Å3": {"Li": 3.2, "Pd": 21.2, "Ga": 14.4}}, "structure": {"cell": {"a": 4.216, "c": 7.998}, "sites": [["Li", "1a", 0, 0, 0], ["Li", "2d", "1/3", "2/3", 0.4472], ["Pd", "2c", 0, 0, 0.3197], ["Pd", "2d", "1/3", "2/3", 0.1083], ["Ga", "2d", "1/3", "2/3", 0.7822]], "relaxed_in": "r²SCAN", "starting_structure": "a calculated one from the Alexandria database"}, "ground_state": {"method": "r²SCAN", "program": "our DFT code", "energy_above_hull_meV_per_atom": 5, "magnetic_order": "none"}, "run_times": {"this_property": ["Our DFT code, r²SCAN single point with Bader charges (9 atoms, 972 k-points): 33 s on 4 vCPUs (Intel Xeon)."]}}